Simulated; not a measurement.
{"series": "The ions of Ir(C5Me5)(CO)ₙ, in the gas", "what_changes": "the number of CO ligands, n", "about": "These values are gathered from the members' own records, and the series may have further members that aren't given here. A pair of members is compared in the methods that have both. The methods disagree on it if two put it in opposite orders, each by more than any stated margin, and it's otherwise too close to tell if one is within that margin. Signs are counted likewise. A percentage is null where the mean size is within the margin. Agreement between methods doesn't show that they're right.", "quantities": [{"quantity": "the vertical ionisation energy, in eV", "methods_and_checks": ["Single points in PySCF, in a triple-zeta basis with diffuse functions (quadruple zeta for CCSD(T)), on ωB97X-D3(BJ) structures, with a shared spin–orbit shift and, unless the value is vertical, zero-point energy. A member may never have been made. The check that follows covers only the members that are marked as within it. On 24 measured vertical ionisation energies of transition metals' compounds (d⁰ and d¹⁰ halides and oxides, metallocenes and two carbonyls), ωB97M-V is off by a mean of 0.22 eV (2.3%), which passes the limit of 5% that was set beforehand, as do its trends."], "members": [{"member": "Ir(C5Me5)", "note": "The methods disagree on the spin of Ir(C5Me5): the singlet is lower in B2GP-PLYP-D3(BJ), by up to 0.15 eV. The relaxed Ir(C5Me5) is taken as the triplet in every method.", "ωB97M-V": 5.78, "PBE0-D3(BJ)": 5.75, "r²SCAN-D4": 5.78, "B2GP-PLYP-D3(BJ)": 5.7}, {"member": "Ir(C5Me5)(CO)", "note": "The singlet of Ir(C5Me5)(CO) lies too close to its triplet to be sure of its spin.", "ωB97M-V": 6.33, "PBE0-D3(BJ)": 6.3, "r²SCAN-D4": 6.34, "B2GP-PLYP-D3(BJ)": 6.24}, {"member": "Ir(C5Me5)(CO)2", "ωB97M-V": 6.9, "PBE0-D3(BJ)": 6.84, "r²SCAN-D4": 6.77, "B2GP-PLYP-D3(BJ)": 6.92}], "agreement": {"margin": 0.05, "all methods": {"on_each_member's_sign": {"agree": 3, "disagree": 0}, "on_each_pair's_order": {"agree": 3, "disagree": 0}}, "PBE0-D3(BJ) against ωB97M-V": {"on_each_member's_sign": {"agree": 3, "disagree": 0}, "on_each_pair's_order": {"agree": 3, "disagree": 0}, "mean_difference": -0.04, "mean_absolute_difference_as_percent_of_the_mean_size": 0.6, "mean_absolute_difference_in_changes_between_members_as_percent_of_their_mean_size": 2.7}, "r²SCAN-D4 against ωB97M-V": {"on_each_member's_sign": {"agree": 3, "disagree": 0}, "on_each_pair's_order": {"agree": 3, "disagree": 0}, "mean_difference": -0.04, "mean_absolute_difference_as_percent_of_the_mean_size": 0.7, "mean_absolute_difference_in_changes_between_members_as_percent_of_their_mean_size": 12.5}, "B2GP-PLYP-D3(BJ) against ωB97M-V": {"on_each_member's_sign": {"agree": 3, "disagree": 0}, "on_each_pair's_order": {"agree": 3, "disagree": 0}, "mean_difference": -0.05, "mean_absolute_difference_as_percent_of_the_mean_size": 1.0, "mean_absolute_difference_in_changes_between_members_as_percent_of_their_mean_size": 9.8}}}, {"quantity": "the adiabatic ionisation energy, in eV", "methods_and_checks": ["Single points in PySCF, in a triple-zeta basis with diffuse functions (quadruple zeta for CCSD(T)), on ωB97X-D3(BJ) structures, with a shared spin–orbit shift and, unless the value is vertical, zero-point energy. A member may never have been made. Each ion has the lowest form that any start reached. Other isomers weren't searched for, and may lie lower. The check that follows covers only the members that are marked as within it. On 23 measured adiabatic ionisation energies of transition metals' compounds (small oxides, carbonyls, Cp compounds and three monofluorides), ωB97M-V is off by a mean of 0.22 eV (2.9%), which passes the limit of 5% that was set beforehand, as do its trends."], "members": [{"member": "Ir(C5Me5)", "note": "The methods disagree on the spin of Ir(C5Me5): the singlet is lower in B2GP-PLYP-D3(BJ), by up to 0.15 eV. The relaxed Ir(C5Me5) is taken as the triplet in every method.", "ωB97M-V": 5.66, "PBE0-D3(BJ)": 5.64, "r²SCAN-D4": 5.72, "B2GP-PLYP-D3(BJ)": 5.58}, {"member": "Ir(C5Me5)(CO)", "note": "The singlet of Ir(C5Me5)(CO) lies too close to its triplet to be sure of its spin.", "ωB97M-V": 6.12, "PBE0-D3(BJ)": 6.12, "r²SCAN-D4": 6.21, "B2GP-PLYP-D3(BJ)": 6.08}, {"member": "Ir(C5Me5)(CO)2", "ωB97M-V": 6.64, "PBE0-D3(BJ)": 6.67, "r²SCAN-D4": 6.67, "B2GP-PLYP-D3(BJ)": 6.77}], "agreement": {"margin": 0.05, "all methods": {"on_each_member's_sign": {"agree": 3, "disagree": 0}, "on_each_pair's_order": {"agree": 3, "disagree": 0}}, "PBE0-D3(BJ) against ωB97M-V": {"on_each_member's_sign": {"agree": 3, "disagree": 0}, "on_each_pair's_order": {"agree": 3, "disagree": 0}, "mean_difference": 0.00333, "mean_absolute_difference_as_percent_of_the_mean_size": 0.3, "mean_absolute_difference_in_changes_between_members_as_percent_of_their_mean_size": 5.1}, "r²SCAN-D4 against ωB97M-V": {"on_each_member's_sign": {"agree": 3, "disagree": 0}, "on_each_pair's_order": {"agree": 3, "disagree": 0}, "mean_difference": 0.06, "mean_absolute_difference_as_percent_of_the_mean_size": 1.0, "mean_absolute_difference_in_changes_between_members_as_percent_of_their_mean_size": 6.1}, "B2GP-PLYP-D3(BJ) against ωB97M-V": {"on_each_member's_sign": {"agree": 3, "disagree": 0}, "on_each_pair's_order": {"agree": 3, "disagree": 0}, "mean_difference": 0.00333, "mean_absolute_difference_as_percent_of_the_mean_size": 1.4, "mean_absolute_difference_in_changes_between_members_as_percent_of_their_mean_size": 21.4}}}, {"quantity": "the adiabatic electron affinity, in eV", "methods_and_checks": ["Single points in PySCF, in a triple-zeta basis with diffuse functions (quadruple zeta for CCSD(T)), on ωB97X-D3(BJ) structures, with a shared spin–orbit shift and, unless the value is vertical, zero-point energy. A member may never have been made. Each ion has the lowest form that any start reached. Other isomers weren't searched for, and may lie lower. The check that follows covers only the members that are marked as within it. On 36 measured adiabatic electron affinities of transition metals' compounds (mostly oxides and carbonyls, with only two halides), ωB97M-V is off by a mean of 0.20 eV (9.8%), which passes the limit of 12% that was set beforehand, as do its trends."], "members": [{"member": "Ir(C5Me5)", "note": "The methods disagree on the spin of Ir(C5Me5): the singlet is lower in B2GP-PLYP-D3(BJ), by up to 0.15 eV. The relaxed Ir(C5Me5) is taken as the triplet in every method.", "ωB97M-V": 0.89, "PBE0-D3(BJ)": 0.85, "r²SCAN-D4": 0.91, "B2GP-PLYP-D3(BJ)": 0.85}, {"member": "Ir(C5Me5)(CO)", "note": "The singlet of Ir(C5Me5)(CO) lies too close to its triplet to be sure of its spin.", "ωB97M-V": 1.29, "PBE0-D3(BJ)": 1.29, "r²SCAN-D4": 1.33, "B2GP-PLYP-D3(BJ)": 1.52}, {"member": "Ir(C5Me5)(CO)2", "note": "In ωB97M-V the anion lies above the neutral and a free electron, so it's at best metastable.", "ωB97M-V": -0.09, "PBE0-D3(BJ)": 0.06, "r²SCAN-D4": 0.29, "B2GP-PLYP-D3(BJ)": 0.13}], "agreement": {"margin": 0.05, "all methods": {"on_each_member's_sign": {"agree": 2, "disagree": 1}, "on_each_pair's_order": {"agree": 3, "disagree": 0}}, "PBE0-D3(BJ) against ωB97M-V": {"on_each_member's_sign": {"agree": 2, "disagree": 1}, "on_each_pair's_order": {"agree": 3, "disagree": 0}, "mean_difference": 0.0367, "mean_absolute_difference_as_percent_of_the_mean_size": 8.4, "mean_absolute_difference_in_changes_between_members_as_percent_of_their_mean_size": 13.8}, "r²SCAN-D4 against ωB97M-V": {"on_each_member's_sign": {"agree": 2, "disagree": 1}, "on_each_pair's_order": {"agree": 3, "disagree": 0}, "mean_difference": 0.147, "mean_absolute_difference_as_percent_of_the_mean_size": 19.4, "mean_absolute_difference_in_changes_between_members_as_percent_of_their_mean_size": 26.1}, "B2GP-PLYP-D3(BJ) against ωB97M-V": {"on_each_member's_sign": {"agree": 2, "disagree": 1}, "on_each_pair's_order": {"agree": 3, "disagree": 0}, "mean_difference": 0.137, "mean_absolute_difference_as_percent_of_the_mean_size": 21.6, "mean_absolute_difference_in_changes_between_members_as_percent_of_their_mean_size": 19.6}}}, {"quantity": "the peak of the total cross section for ionisation by electrons, in Å²", "methods_and_checks": ["The binary-encounter-Bethe (BEB) model, on PySCF's Hartree–Fock orbitals with its threshold moved to DFT's ionisation energy, or on G₀W₀'s levels from ωB97X-D3(BJ). Both have core potentials beyond Ne. On 1 measured peak cross section of a transition metal's compound, BEB on Hartree–Fock's levels is off by 0.30 Å² (2.0%), but that is too few to judge."], "members": [{"member": "Ir(C5Me5)", "note": "The methods disagree on the spin of Ir(C5Me5): the singlet is lower in B2GP-PLYP-D3(BJ), by up to 0.15 eV. The relaxed Ir(C5Me5) is taken as the triplet in every method.", "BEB on Hartree–Fock's levels": 30.4, "BEB on G₀W₀'s levels": 36.8}, {"member": "Ir(C5Me5)(CO)", "note": "The singlet of Ir(C5Me5)(CO) lies too close to its triplet to be sure of its spin.", "BEB on Hartree–Fock's levels": 31.6, "BEB on G₀W₀'s levels": 37.6}, {"member": "Ir(C5Me5)(CO)2", "BEB on Hartree–Fock's levels": 33.3, "BEB on G₀W₀'s levels": 39.4}], "agreement": {"BEB on G₀W₀'s levels against BEB on Hartree–Fock's levels": {"on_each_member's_sign": {"agree": 3, "disagree": 0}, "on_each_pair's_order": {"agree": 3, "disagree": 0}, "mean_difference": 6.17, "mean_absolute_difference_as_percent_of_the_mean_size": 19.4, "mean_absolute_difference_in_changes_between_members_as_percent_of_their_mean_size": 13.8}}}, {"quantity": "the mean static electronic polarisability, in Å³", "methods_and_checks": ["ωB97M-V without its VV10 term, in PySCF, with all electrons in x2c-TZVPPall and diffuse functions. The polarisability is the electronic part alone, from the dipole in small static fields. The check that follows covers only the members that are marked as within it. On 16 measured polarisabilities (of hydrides, halides, three metallocenes and OsO4), ωB97M-V is off by a mean of 0.31 Å³ (3.6%), which passes the limit of 6% that was set beforehand, as do its trends."], "members": [{"member": "Ir(C5Me5)", "note": "The methods disagree on the spin of Ir(C5Me5): the singlet is lower in B2GP-PLYP-D3(BJ), by up to 0.15 eV. The relaxed Ir(C5Me5) is taken as the triplet in every method.", "ωB97M-V": 26.4}, {"member": "Ir(C5Me5)(CO)", "note": "The singlet of Ir(C5Me5)(CO) lies too close to its triplet to be sure of its spin.", "ωB97M-V": 25.5}, {"member": "Ir(C5Me5)(CO)2", "ωB97M-V": 26.5}]}]}